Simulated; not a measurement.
{"formula": "BaSrPdAg", "space_group": "F-43m", "property": "Bader charges", "method": {"name": "r²SCAN, with Bader's analysis of the density", "program": "our DFT code", "known_error": "In our tests on over 100 crystals, our DFT code's and VASP's mean charges of an element differed by 0.01 e in the median, and by about 0.3 e at most, in perchlorates, where our DFT code's match a calculation with all the electrons."}, "notes": ["A Bader charge is not an oxidation state: in a salt it's usually smaller, and in an alloy it also counts how the atoms share the space.", "Our own script averages the atoms' charges, and gives any maximum of the density on a bond between two like atoms of a non-metal or metalloid to those atoms.", "Electrons between the atoms, as in an electride, count as an atom's unless the density has a maximum there."], "values": {"mean_charges_e": {"Ba": 1.13, "Sr": 1.31, "Pd": -1.42, "Ag": -1.01}, "mean_basin_volumes_Å3": {"Ba": 27.4, "Sr": 21.1, "Pd": 35.8, "Ag": 33.4}}, "structure": {"cell": {"a": 7.778}, "sites": [["Ba", "4a", 0, 0, 0], ["Sr", "4b", 0.5, 0.5, 0.5], ["Pd", "4c", 0.25, 0.25, 0.25], ["Ag", "4d", 0.75, 0.75, 0.75]], "relaxed_in": "r²SCAN", "starting_structure": "a calculated one from the Alexandria database"}, "ground_state": {"method": "r²SCAN", "program": "our DFT code", "energy_above_hull_meV_per_atom": 82, "magnetic_order": "none"}, "run_times": {"this_property": ["Our DFT code, r²SCAN single point with Bader charges (4 atoms, 12×12×12 k-mesh): 25 s on 4 vCPUs (Intel Xeon)."]}}